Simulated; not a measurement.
{"formula": "FeVO4·H2O", "space_group": "P-1", "property": "altermagnetism and spin splitting", "method": {"name": "r²SCAN+U (U = 2.5 eV on Fe and 1 eV on V)", "program": "dft", "known_error": "Its classing of a given order agreed with a second analysis for all 137 antiferromagnets in our tests, so it is as sure as the calculated order and structure."}, "notes": ["These values belong to the calculated collinear order, which may well not be the real one, and another order would have others.", "The remaining notes are on the crystal's structure and ground state.", "In our tests on oxides, the gap in r²SCAN with a U missed measured ones by 0.5 eV on average, and was about as often too wide as too narrow.", "r²SCAN+U can choose the wrong magnetic order, or give one to a crystal that really has none."], "values": {"is_altermagnet": false, "largest_spin_moment_within_a_sphere_μB": 3.98}, "structure": {"cell": {"a": 5.478, "b": 5.654, "c": 6.654, "alpha": 100.65, "beta": 95.08, "gamma": 107.22}, "sites": [["Fe", "2i", 0.1354, 0.2206, 0.2006], ["V", "2i", 0.2407, 0.3772, 0.7454], ["O", "2i", 0.1192, 0.2631, 0.4956], ["O", "2i", 0.1237, 0.1365, 0.8811], ["O", "2i", 0.1456, 0.6334, 0.8353], ["O", "2i", 0.4095, 0.0344, 0.237], ["O", "2i", 0.4276, 0.5294, 0.2221], ["H", "2i", 0.3709, 0.8507, 0.2063], ["H", "2i", 0.4206, 0.8892, 0.8003]], "relaxed_in": "r²SCAN+U (U = 2.5 eV on Fe and 1 eV on V)", "starting_structure": "a measured one from the Crystallography Open Database"}, "ground_state": {"method": "r²SCAN+U", "program": "dft", "energy_above_hull_meV_per_atom": 0, "magnetic_order": "antiferromagnetic"}, "notes_on_the_results": {"notes": ["In the calculated order, spins are opposed in all of the Fe–Fe pairs at 3.19 Å. The real crystal's pattern can be another.", "It isn't an altermagnet, since a translation takes one spin's atoms to the other's, which makes the two spins' bands the same at every k-point. None of the orders that were searched is one."]}}